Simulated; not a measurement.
{"formula": "Nb2Ir2InSb", "space_group": "I-42d", "property": "band gap under pressure", "method": {"name": "r²SCAN, from cells of slightly less and more volume with the shape and atoms relaxed, at 0 K", "program": "dft", "known_error": "In our tests of r²SCAN on nine mostly stiff crystals without moments, the gap's dE/d ln V was on average 1.0 eV from the measured one and its dE/dP 7 meV per GPa, though a soft crystal's error per GPa can be many times that."}, "notes": ["The slopes leave out spin–orbit coupling, which can change them.", "The remaining notes are on the crystal's structure and ground state.", "In an intermetallic compound, boride, carbide or silicide of a transition metal, the gap in r²SCAN can be too wide as well as too narrow."], "caution": "Some of these results are doubtful; see the notes after them.", "structure": {"cell": {"a": 6.198, "c": 12.418}, "sites": [["Nb", "8c", 0, 0, 0.2465], ["Ir", "8d", 0.2589, 0.25, 0.125], ["In", "4a", 0, 0, 0], ["Sb", "4b", 0, 0, 0.5]], "relaxed_in": "r²SCAN", "starting_structure": "a calculated one from the Open Quantum Materials Database"}, "values": {"gap_slope_with_pressure_meV_per_GPa": -1.2, "gap_slope_with_log_volume_eV": 0.21, "least_direct_gap_slope_with_log_volume_eV": 0.21, "hydrostatic_bulk_modulus_GPa": 184}, "ground_state": {"method": "r²SCAN", "program": "dft", "energy_above_hull_meV_per_atom": 0, "band_gap_eV": 0.54, "band_gap_with_spin_orbit_eV": 0.56, "magnetic_order": "none"}, "notes_on_the_results": {"notes": ["With 2% less and more volume (steps of 0.02 in ln V), and the shape and atoms relaxed, the pressure changes by +3.85 and −3.51 GPa, which is a bulk modulus of 184 GPa. Each 1% of volume changes a by 0.33% and c by 0.34%.", "The r²SCAN gap changes by −5 meV when squeezed and by +3 meV when stretched, so dE/d ln V is 0.21 eV and dE/dP is −1.2 meV per GPa.", "The gap stays direct, so the least direct gap has nearly the same slope.", "A slope of under 1 eV in the volume is within the method's error, so even its sign is unsure."]}, "run_times": {"this_property": ["r²SCAN relaxation in a fixed cell, 5 runs (12 atoms, 144 k-points): from 8 s (1 step) to 18 s (4 steps) on 16 vCPUs (AMD EPYC), summing to 60 s.", "r²SCAN single point with band energies, 3 runs (12 atoms, 5×5×5 k-mesh, bands at 31 k-points): 31 to 32 s each on 4 vCPUs (AMD EPYC), summing to 94 s.", "Together these used 22 vCPU-minutes."]}}